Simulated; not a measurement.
{"film": "phosphosilicate glass with one P to eight Si", "guest": "K", "charge": "+1", "method": "Plane-wave PAW DFT in our DFT code, at Γ, in fixed periodic cells with one added atom of the guest. Many starts were proposed by a learned potential, and r²SCAN found every structure here, with a cutoff of 330 eV, coarse grids and a held total spin. Energies are single points at those structures, with a free spin and the program's search for lower electronic states, in r²SCAN, r²SCAN+rVV10 and PBEsol at 570 eV, and in HSE06 and DD-PBE0 at 510 eV. (The cutoffs are smooth, and the program's warnings quote their upper ends, 10% higher.) Another method may prefer another site, spin or path than r²SCAN's. DD-PBE0 is PBE0 with 1/ε∞ of exact exchange, here 0.46. A full shell with a wide gap was tested for a magnetic state only in r²SCAN. There is no spin–orbit coupling, and no thermal or zero-point term. A cell's highest filled and lowest empty Kohn–Sham levels are given where they lie at the guest, shifted for its images, which can put them outside the gap.", "cells": "The film is modelled by 5 periodic cells, with no surface, which were chosen from 12 for a low energy and a wide gap. Each was built from chosen groups, with no dangling bond, by Wooten, Winer and Weaire's bond switching on our own rough springs, at a chosen 2.2 g/cm³, so its chemistry is assumed, and a deposited film has more defects. The learned potential PET-MAD-S 1.6 then relaxed each, with or without a brief anneal, and kept whichever of 50 or more local disturbances lowered it, and r²SCAN+rVV10 relaxed it to zero stress. This record uses 3 of them.", "check_against_measurements": "r²SCAN's barrier of Cu⁺ is twice a tracer's 0.5 eV in a CVD glass with 4% P (Gupta et al., Appl. Phys. Lett., 1992), whose prefactor is too low for a hop in the bulk. In the method's main check, which it missed, singly charged ions' barriers in SiO₂ and As₂Se₃ were about a quarter too low.", "known_errors": "Cells' barriers scatter by a median 21% of their mean. A missed chain leaves a barrier too high, and a missed site too low. Searched twice as hard from another seed, 11 barriers under 2.8 eV moved by a mean of 7% (37% at worst). Higher ones are usually too high: 11 moved by a mean of 12% (39% at worst), mostly downwards. The RPA, at r²SCAN's structures, differed from 113 full shells' barriers by a mean of 4%, and VASP's r²SCAN from 14 barriers by 1%. In cells four times as large, 9 barriers at charge +1 moved by a mean of 1.4%, and 3 other saddles weren't found again. Real films have rarer and deeper traps, and other defects, than a few small cells do.", "film_alone": {"atoms_in_a_cell": {"Si": 32, "P": 4, "O": 74}, "density_g_per_cm3": 2.31, "r²SCAN_permittivity_at_Γ_as_a_median_of_three_cells": {"static": 4.0, "optical": 2.19}, "gap_at_Γ_eV": {"r²SCAN": 6.0, "r²SCAN+rVV10": 5.88, "PBEsol": 5.3, "HSE06": 7.1, "DD-PBE0": 10.04}}, "definitions": "A cell's barrier is the highest top on the lowest chain of hops found that takes the guest from its lowest site to a site at least 10 Å away, and counts from the lowest site. The search, in r²SCAN, pulled the guest from the low sites in many directions, ran elastic bands between some of them, converged the saddles that mattered, and relaxed to both sides of each. The other methods were run only at the first site and r²SCAN's one or two highest tops, so they can miss their own highest. It's that atom's own barrier, with no field and no other defect. The charge is the whole cell's, and the barrier has no correction for its images. The film's strain energy is that of its atoms as they stand, with the guest taken away, over the untouched film. Its lasting change compares the last site with the first, each emptied and relaxed. Two of the film's atoms count as bonded up to 0.33 Å over their covalent radii's sum, unless both are Si, Ge, B or P and they share two or more N, O or C neighbours. A bond is listed as broken or made only if their distance also changes by over 0.5 Å, and a metal's contacts with metals, Si or Ge aren't listed.", "this_charge's_mean_energy_over_the_stablest_at_mid-gap_eV": {"r²SCAN": 0.0, "HSE06": 0.0}, "mean_barrier_eV": {"r²SCAN": 1.04, "r²SCAN+rVV10": 1.02, "PBEsol": 0.95, "HSE06": 1.1, "DD-PBE0": 1.11}, "methods_spread_percent_of_r²SCAN's": 15, "methods_agree_on_the_cells'_order": true, "rates": {"about": "log₁₀ of the rate a second of such a move, from each method's mean barrier, with an assumed prefactor of 10¹³ a second, no field, and the film and the charge unchanged. An error of 0.2 eV is 1.5 powers of ten at 400 °C.", "100 °C": {"r²SCAN": -1.0, "r²SCAN+rVV10": -0.8, "PBEsol": 0.2, "HSE06": -1.9, "DD-PBE0": -2.0, "r²SCAN's_slowest_and_fastest_cells": [-3.5, 1.8]}, "400 °C": {"r²SCAN": 5.2, "r²SCAN+rVV10": 5.4, "PBEsol": 5.9, "HSE06": 4.8, "DD-PBE0": 4.7, "r²SCAN's_slowest_and_fastest_cells": [3.9, 6.8]}}, "by_cell": {"cell 1": {"search": "99 pulls and 2 bands met 13 sites and 4 converged saddles, in 1,919 force calls, until nothing was left to try.", "barrier_eV": {"r²SCAN": 0.83, "r²SCAN+rVV10": 0.84, "PBEsol": 0.78, "HSE06": 0.83, "DD-PBE0": 0.82, "RPA on r²SCAN's orbitals, at Γ only, with a screening cutoff of 400 eV": 0.83}, "r²SCAN": {"lowest_site": {"film's_bonds_changed": "none", "neighbours_Å": "O 2.45, O 2.73, O 2.83, O 2.91, O 2.94, O 2.97, O 3.20", "guest's_Bader_charge_e": 0.9, "cell's_moment_μB": 0, "film's_strain_energy_eV": 0.32, "atoms_within_3.6_Å_of_the_guest_xyz": "O 0.89 2.20 -0.62; O -0.99 -2.37 0.92; O 2.50 -1.26 0.41; O -1.48 -1.97 -1.55; O 1.99 0.63 2.07; O -1.99 -0.39 2.17; O -0.71 0.03 -3.12; O -3.32 0.52 0.03; O -2.00 2.11 1.75; Si -1.44 -1.91 2.41; Si -2.94 0.78 1.59; Si -1.50 -3.13 -0.40; Si 3.20 -0.30 1.53"}, "highest_top": {"distance_from_the_lowest_site_Å": 7.2, "film's_bonds_changed_since_then": "none", "neighbours_Å": "O 2.66, O 2.67, O 2.68, O 2.80, O 2.82, O 2.85, O 3.12", "guest's_Bader_charge_e": 0.89, "cell's_moment_μB": 0, "film's_strain_energy_eV": 0.41, "atoms_within_3.6_Å_of_the_guest_xyz": "O 1.79 1.18 1.58; O -0.40 -1.76 1.97; O -1.97 -0.06 -1.81; O -2.19 -1.74 0.13; O 2.06 1.68 -0.93; O -0.05 1.53 -2.41; Si 1.88 2.40 0.51; O 0.41 3.05 0.51; Si -1.21 -2.73 0.95; Si -1.62 1.32 -2.58; O -0.09 -3.32 -0.08; Si -2.77 -1.38 -1.34; Si 1.38 2.27 -2.29; Si 1.38 1.04 3.16"}, "hops": [{"top_eV": 0.78, "neighbours_at_the_top_Å": "O 2.52, O 2.54, O 2.75, O 2.81, O 2.82", "next_site_eV": 0.34, "neighbours_there_Å": "O 2.82, O 2.88, O 2.92, O 2.93, O 2.97, O 3.13", "guest_moves_Å": 4.3, "film's_largest_move_Å": 0.4}, {"top_eV": 0.83, "neighbours_at_the_top_Å": "O 2.66, O 2.67, O 2.68, O 2.80, O 2.82, O 2.85, O 3.12", "next_site_eV": 0.02, "neighbours_there_Å": "O 2.47, O 2.81, O 2.86, O 2.90, O 2.93, O 2.98, O 3.08, O 3.10, O 3.19", "guest_moves_Å": 5.1, "film's_largest_move_Å": 0.3}, {"top_eV": 0.68, "neighbours_at_the_top_Å": "O 2.39, O 2.69, O 2.82, O 2.87, O 3.00, O 3.18, O 3.21, O 3.25", "next_site_eV": 0.37, "neighbours_there_Å": "O 2.64, O 2.71, O 2.77, O 3.01, O 3.08, O 3.15, O 3.16, O 3.20, O 3.22", "guest_moves_Å": 4.2, "film's_largest_move_Å": 0.2}], "film's_bonds_changed_at_the_end": "none", "lasting_change_in_the_film_eV": 0.0}}, "cell 2": {"search": "107 pulls and 2 bands met 22 sites and 8 converged saddles, in 3,507 force calls, until nothing was left to try.", "barrier_eV": {"r²SCAN": 1.06, "r²SCAN+rVV10": 1.01, "PBEsol": 0.99, "HSE06": 1.2, "DD-PBE0": 1.22}, "r²SCAN": {"lowest_site": {"film's_bonds_changed": {"broken": {"Si–O": 1}, "made": {"Si–O": 1}}, "neighbours_Å": "O 2.66, O 2.84, O 2.89, O 2.94, O 2.99, O 3.20, O 3.20", "guest's_Bader_charge_e": 0.92, "cell's_moment_μB": 0, "film's_strain_energy_eV": 0.34, "atoms_within_3.6_Å_of_the_guest_xyz": "O -1.26 0.12 2.34; O 2.43 -1.32 -0.68; O 0.39 -1.87 -2.17; O 0.20 2.65 -1.27; O -2.13 1.55 -1.41; O -0.23 -2.15 2.36; O 2.24 1.30 -1.88; P -0.87 -0.99 3.21; Si 1.98 -2.11 -2.04; Si -1.14 2.55 -2.22; P 1.74 2.65 -1.65"}, "highest_top": {"distance_from_the_lowest_site_Å": 4.2, "film's_bonds_changed_since_then": {"broken": {"Si–O": 1}, "made": {"Si–O": 1}}, "neighbours_Å": "O 2.55, O 2.64, O 2.93, O 2.94, O 2.95, O 2.96, O 2.96, O 3.17", "guest's_Bader_charge_e": 0.89, "cell's_moment_μB": 0, "film's_strain_energy_eV": 0.36, "atoms_within_3.6_Å_of_the_guest_xyz": "O -0.07 2.06 1.49; O -1.09 -2.37 -0.43; O 2.87 -0.53 0.23; O -2.87 -0.42 -0.46; O 1.95 -0.23 -2.21; O 1.50 -2.41 -0.82; O -2.17 -0.45 1.97; Si 2.60 -1.29 -1.19; O -2.56 1.70 0.74; P -3.01 0.22 0.98; Si 0.25 -3.31 -0.32; O 2.45 1.56 1.74; Si -2.60 -2.00 -0.87; Si 1.39 2.77 1.51; Si -1.58 2.57 1.75; O -0.06 0.49 -3.55"}, "hops": [{"top_eV": 1.02, "neighbours_at_the_top_Å": "O 2.79, O 2.88, O 2.92, O 3.04, O 3.16, O 3.26", "next_site_eV": 0.27, "neighbours_there_Å": "O 2.78, O 2.84, O 3.05, O 3.06, O 3.20", "guest_moves_Å": 0.2, "film's_largest_move_Å": 1.7}, {"top_eV": 1.06, "neighbours_at_the_top_Å": "O 2.55, O 2.64, O 2.93, O 2.94, O 2.95, O 2.96, O 2.96, O 3.17", "next_site_eV": 0.03, "neighbours_there_Å": "O 2.61, O 2.88, O 2.91, O 2.92, O 3.26, O 3.29", "guest_moves_Å": 6.7, "film's_largest_move_Å": 0.2}, {"top_eV": 0.61, "neighbours_at_the_top_Å": "O 2.89, O 2.92, O 2.98, O 3.09, O 3.15", "next_site_eV": 0.1, "neighbours_there_Å": "O 2.47, O 2.75, O 2.80, O 2.89, O 3.06", "guest_moves_Å": 8.1, "film's_largest_move_Å": 0.1}, {"top_eV": 0.69, "top_is": "a site with next to no barrier beside it", "neighbours_at_the_top_Å": "O 2.94, O 3.01, O 3.12", "next_site_eV": 0.69, "neighbours_there_Å": "O 2.94, O 3.01, O 3.12", "guest_moves_Å": 5.0, "film's_largest_move_Å": 0.2}], "film's_bonds_changed_at_the_end": {"broken": {"Si–O": 1}, "made": {"Si–O": 1}}, "lasting_change_in_the_film_eV": -0.06}}, "cell 3": {"search": "149 pulls and 14 bands met 22 sites and 11 converged saddles, in 4,323 force calls, until nothing was left to try.", "barrier_eV": {"r²SCAN": 1.22, "r²SCAN+rVV10": 1.2, "PBEsol": 1.09, "HSE06": 1.26, "DD-PBE0": 1.28}, "r²SCAN": {"lowest_site": {"film's_bonds_changed": "none", "neighbours_Å": "O 2.69, O 2.84, O 2.88, O 2.94, O 3.00, O 3.01, O 3.12", "guest's_Bader_charge_e": 0.91, "cell's_moment_μB": 0, "film's_strain_energy_eV": 0.41, "atoms_within_3.6_Å_of_the_guest_xyz": "O -0.37 0.43 2.63; O 0.95 -0.29 -2.66; O 0.03 -2.83 0.58; O -1.51 2.27 -1.09; O 2.37 1.39 1.19; O 0.74 2.92 -0.14; O -2.30 -1.84 1.02; O 0.82 -2.69 -2.01; Si 1.60 2.82 1.21; P 0.41 -1.60 -3.04; O 2.29 -0.83 2.64"}, "highest_top": {"distance_from_the_lowest_site_Å": 6.4, "film's_bonds_changed_since_then": "none", "neighbours_Å": "O 2.38, O 2.60, O 2.77, O 2.81, O 2.85, O 3.04, O 3.12", "guest's_Bader_charge_e": 0.88, "cell's_moment_μB": 0, "film's_strain_energy_eV": 0.85, "atoms_within_3.6_Å_of_the_guest_xyz": "O 1.56 -1.69 0.63; O 1.36 1.99 -0.97; O -1.09 1.90 -1.70; O -2.67 0.04 -0.87; O -1.66 -2.29 -0.40; Si -0.04 2.83 -0.92; O -0.54 2.93 0.61; O -2.60 -0.81 1.53; Si -2.87 -1.29 0.03; P 1.05 -2.47 1.75; O 0.43 -1.56 2.87; Si -2.66 1.55 -1.44"}, "hops": [{"top_eV": 0.95, "neighbours_at_the_top_Å": "O 2.48, O 2.62, O 2.79, O 2.80, O 3.22, O 3.28, O 3.28", "next_site_eV": 0.5, "neighbours_there_Å": "O 2.59, O 2.67, O 2.72, O 2.74, O 2.81, O 2.95, O 3.14, O 3.18", "guest_moves_Å": 4.0, "film's_largest_move_Å": 0.7}, {"top_eV": 1.22, "neighbours_at_the_top_Å": "O 2.38, O 2.60, O 2.77, O 2.81, O 2.85, O 3.04, O 3.12", "next_site_eV": 0.23, "neighbours_there_Å": "O 2.44, O 2.65, O 2.70, O 2.77, O 2.86, O 2.88, O 3.08, O 3.20", "guest_moves_Å": 4.1, "film's_largest_move_Å": 0.8, "lesser_sites_passed": 1}, {"top_eV": 0.55, "neighbours_at_the_top_Å": "O 2.35, O 2.52, O 2.71, O 2.72, O 2.92", "next_site_eV": 0.24, "neighbours_there_Å": "O 2.49, O 2.62, O 2.71, O 2.85, O 3.00, O 3.05, O 3.08, O 3.14, O 3.20", "guest_moves_Å": 2.4, "film's_largest_move_Å": 1.1, "lesser_sites_passed": 1}, {"top_eV": 1.15, "neighbours_at_the_top_Å": "O 2.46, O 2.51, O 2.69, O 2.76, O 3.05", "next_site_eV": 0.43, "neighbours_there_Å": "O 2.93, O 2.98, O 3.06, O 3.11, O 3.15, O 3.25, O 3.27", "guest_moves_Å": 4.0, "film's_largest_move_Å": 0.3}], "film's_bonds_changed_at_the_end": "none", "lasting_change_in_the_film_eV": 0.0}}}, "run_times": ["further relaxations at one charge, in r²SCAN at the searches' cutoff, in our DFT code, 3 runs (111 atoms): 742 to 996 s each on 8 vCPUs (AMD EPYC, Intel Xeon).", "a stretch of the search for hops, in r²SCAN at the searches' cutoff, in our DFT code, 5 runs (111 atoms): 3,447 to 7,337 s each on 8 vCPUs (AMD EPYC, Intel Xeon).", "single points in r²SCAN, with the search for lower states, in our DFT code, 9 runs (110 to 111 atoms): 56 to 432 s each on 8 vCPUs (AMD EPYC, Intel Xeon).", "single points in r²SCAN, then r²SCAN+rVV10, then PBEsol, with the search for lower states, in our DFT code, 9 runs (111 atoms): 79 to 177 s each on 8 vCPUs (AMD EPYC, Intel Xeon).", "single points in HSE06, then DD-PBE0, with the search for lower states, in our DFT code, 9 runs (111 atoms): 13 to 21 s each on one H200.", "relaxations of the film with the guest taken out, in r²SCAN at the searches' cutoff, in our DFT code, 3 runs (110 atoms): 123 to 186 s each on 4 vCPUs (AMD EPYC).", "single point with r²SCAN, then the RPA, in our DFT code, 3 runs (111 atoms): 43 to 49 s each on one H200."]}